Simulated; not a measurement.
{"material": "HfN on BP(001)", "family": "semiconductors under one contact", "design": {"semiconductor": "BP", "face": "(001)", "contact": "HfN"}, "name": "HfN on BP(001)", "semiconductor": "BP", "semiconductor_face": "(001)", "contact": "HfN", "contact_structure": "rock salt", "contact_space_group": "Fm-3m", "spin": "none, so any magnetic order is left out", "terminating_element": null, "segregated_element": null, "method": "Periodic cells of alternating semiconductor and contact, each with two interfaces and its own orientation of the contact, which takes the strain. The learned potential PET-MAD chose each cell's endings and arrangement. Our DFT code then relaxed all but the semiconductor's middle in r²SCAN (PAW, 480 eV). A barrier joins r²SCAN's Fermi level to the bulk's HSE06 band edges through the electrostatic potential in that middle, with spin–orbit coupling in the valence edge. It and the interface energy are means of the cell's two interfaces. The interface energy is against the bulk semiconductor and the strained contact, whose strain energy is the learned potential's, at the chemical potentials given, which are in the middle of any range that is left free, and against the pure element for any added atoms. That with no reservoir has each cell at the potentials that favour it least, of those that the two crystals allow. A relaxation has settled once its forces are under 0.12 eV/Å and the next step promises under 0.03 eV, or once they are under 0.35 eV/Å and two steps have gained under 0.03 eV.", "check_against_measurements": {"summary": "The calculated electron barriers were compared with 84 published values, for cleanly laid metals and a few silicides on 16 semiconductors, and their difference between two semiconductors under one contact was 0.42 eV off (root mean square), or 0.38 eV without two partly finished cases. Diamond, SiC, GaN and ZnO were then set aside, as their barriers had been 0.6 to 1.2 eV off in separate checks of changing the contact, and on the other eleven it was 0.30 eV off, against 0.58 eV for predicting none, with barriers that were 0.16 eV too low on average, and nearly 0.4 eV on ZnS, ZnTe and CdTe. The difference between two contacts on one III–V crystal was worse than predicting none, and so was that between two nitrides or other such compounds on Si or Ge. On Ge, counting a later comparison, six of the seven contacts that were calculated under 0.35 eV measure 0.49 to 0.60. The ordered alloys, InAs, GaSb, AlSb, AlP, BP, BAs, BeTe, CdSe, the polar faces of CdS, compound contacts on any of these but Si and Ge, hole barriers, interface energies and the effect of changing the face are unchecked.", "properties": {"electron barrier": {"bar": "missed, with an error in a change of 0.42 eV, against a bar of 0.40 and 1.50 for predicting no change, once two partly finished cases are counted", "least_change_taken_as_resolved": "0.45 eV"}}, "failed": {"a barrier's change between two contacts on one III–V crystal": "an error in a change of 0.22 eV, against a bar of 0.40 and 0.17 for predicting no change", "a barrier's change between two nitrides or other such compounds on Si or Ge": "an error in a change of 0.36 eV, against a bar of 0.40 and 0.26 for predicting no change"}}, "notes": ["with one cell, the barrier is that of the arrangement found, and another search could give a different one", "every interface is clean and at 0 K; the search lets the outer 3 to 4 Å of each crystal mix, which for a reactive metal can take up most or all of the contact, as that may be only 11 Å thick", "the search is short and can miss the lowest arrangement, and the barriers have no image lowering or band bending", "the k-mesh is shifted to leave out the zone's centre, so states at a band's very edge aren't sampled; a negative barrier means that the Fermi level lies in the band, and its size is rough", "VASP supplied the band edges' small steps from the k-mesh to the true extrema, and the spin–orbit shift"], "caution": "Some of these results are doubtful; see the notes after them.", "electron_barrier_eV": 1.25, "hole_barrier_eV": 0.7, "hse06_band_gap_eV": 1.95, "interface_energy_J_per_m2": 0.63, "interface_energy_with_no_reservoir_J_per_m2": 1.01, "values_are": "means over the cells", "cells_without_a_result": 0, "barrier_standard_error_eV": 0.14, "barrier_standard_error_is": "from the 0.14 eV by which such a contact's cells usually scatter", "chemical_potentials_against_the_elements_eV": {"B": -0.48, "P": -0.48, "Hf": -1.88, "N": -1.88}, "cells": [{"contact_face": "(100)", "contact_strains_percent": [0.1, 0.1], "area_angstrom2": 41.1, "formula": "B40Hf24N24P44", "electron_barrier_eV": 1.25, "hole_barrier_eV": 0.7, "interface_energy_J_per_m2": 0.63, "k_mesh": [4, 4, 1], "largest_force_eV_per_angstrom": 0.088, "relaxation_settled": true, "thickest_mixed_layer_angstrom": 0.0, "contact_atoms": 48, "contact_atoms_over_3.6_angstrom_from_the_semiconductors": 36, "structure_from_the_learned_potential": {"lattice_angstrom": [[6.409, 0.0, 0.0], [0.0, 6.409, 0.0], [-1.603, -1.602, 39.45]], "species": ["N", "N", "N", "N", "Hf", "Hf", "Hf", "Hf", "N", "N", "Hf", "Hf", "Hf", "Hf", "N", "N", "P", "P", "P", "P", "B", "B", "B", "B", "P", "P", "P", "P", "B", "B", "B", "B", "P", "P", "P", "P", "B", "B", "B", "B", "P", "P", "P", "P", "B", "B", "B", "B", "P", "P", "P", "P", "B", "B", "B", "B", "P", "P", "P", "P", "B", "B", "B", "B", "P", "P", "P", "P", "B", "B", "B", "B", "P", "P", "P", "P", "B", "B", "B", "B", "P", "P", "P", "P", "B", "B", "B", "B", "P", "P", "P", "P", "B", "B", "B", "B", "P", "P", "P", "P", "N", "N", "Hf", "Hf", "Hf", "Hf", "N", "N", "Hf", "Hf", "Hf", "Hf", "N", "N", "N", "N", "N", "N", "N", "N", "Hf", "Hf", "Hf", "Hf", "N", "N", "N", "N", "Hf", "Hf", "Hf", "Hf"], "cartesian_positions_angstrom": [[6.411, 1.604, -17.4], [3.206, 1.604, -17.402], [6.411, 4.81, -17.4], [3.206, 4.81, -17.403], [4.806, 6.412, -17.481], [1.601, 6.412, -17.481], [4.806, 3.206, -17.468], [1.602, 3.206, -17.468], [4.808, 6.412, -15.271], [1.604, 6.412, -15.271], [6.408, 1.607, -15.153], [3.204, 1.607, -15.154], [3.205, 4.805, -15.155], [6.41, 4.805, -15.155], [4.808, 3.207, -15.191], [1.603, 3.207, -15.191], [6.412, 1.147, -12.462], [3.207, 1.147, -12.462], [6.414, 5.262, -12.464], [3.209, 5.262, -12.464], [1.605, 1.505, -11.351], [4.81, 4.908, -11.352], [4.809, 1.505, -11.351], [1.606, 4.908, -11.351], [4.81, 3.207, -10.331], [1.605, 3.206, -10.33], [4.809, 6.411, -10.104], [1.605, 6.411, -10.104], [6.411, 3.206, -9.15], [3.208, 3.206, -9.151], [6.412, 6.41, -9.006], [3.207, 6.411, -9.005], [6.411, 4.78, -7.942], [6.411, 1.631, -7.943], [3.207, 4.78, -7.943], [3.207, 1.632, -7.942], [1.604, 4.787, -6.806], [1.604, 1.625, -6.806], [4.808, 4.786, -6.806], [4.809, 1.625, -6.806], [1.604, 0.001, -5.686], [1.604, 3.205, -5.656], [4.808, 0.0, -5.687], [4.808, 3.205, -5.655], [3.206, 3.205, -4.527], [3.206, 0.0, -4.543], [6.41, 3.205, -4.527], [6.41, 0.001, -4.543], [3.205, 4.807, -3.399], [3.205, 1.602, -3.399], [6.409, 4.807, -3.399], [6.409, 1.602, -3.399], [4.807, 1.602, -2.266], [4.807, 4.807, -2.266], [1.602, 1.602, -2.266], [1.602, 4.807, -2.266], [4.807, 3.205, -1.133], [4.807, 0.0, -1.133], [1.602, 3.205, -1.133], [1.602, 0.0, -1.133], [0.0, 0.0, 0.0], [0.0, 3.205, 0.0], [3.205, 0.0, 0.0], [3.205, 3.205, 0.0], [0.0, 1.602, 1.133], [0.0, 4.807, 1.133], [3.205, 1.602, 1.133], [3.205, 4.807, 1.133], [1.602, 4.807, 2.266], [1.602, 1.602, 2.266], [4.807, 4.807, 2.266], [4.807, 1.602, 2.266], [1.602, 0.0, 3.399], [1.602, 3.205, 3.399], [4.807, 0.0, 3.399], [4.807, 3.205, 3.399], [3.189, 3.205, 4.535], [3.189, 0.0, 4.534], [0.015, 3.204, 4.534], [0.015, -0.0, 4.535], [3.18, 4.806, 5.671], [3.179, 1.602, 5.671], [0.023, 4.806, 5.67], [0.023, 1.602, 5.671], [4.806, 1.602, 6.737], [4.806, 4.807, 6.737], [1.601, 4.806, 6.878], [1.601, 1.602, 6.878], [4.804, 6.409, 7.834], [4.805, 3.204, 7.833], [1.6, 3.204, 8.057], [1.6, 6.408, 8.057], [3.301, 6.408, 9.081], [6.307, 6.407, 9.081], [3.302, 3.203, 9.08], [6.307, 3.202, 9.081], [5.951, 4.804, 10.192], [3.658, 1.6, 10.192], [3.658, 4.805, 10.192], [5.95, 1.599, 10.193], [1.603, 0.0, 12.919], [1.603, 3.205, 12.919], [0.002, 4.807, 12.886], [0.002, 1.602, 12.886], [3.201, 1.602, 12.886], [3.201, 4.806, 12.886], [4.808, 0.001, 13.0], [4.808, 3.205, 13.0], [1.601, 6.41, 15.198], [1.601, 3.205, 15.198], [4.806, 6.41, 15.212], [4.806, 3.206, 15.212], [3.207, 1.603, 15.134], [3.207, 4.808, 15.132], [6.41, 4.808, 15.132], [6.41, 1.603, 15.134], [1.604, 6.411, 17.487], [1.604, 3.206, 17.487], [4.808, 6.411, 17.499], [4.808, 3.206, 17.499], [3.202, 4.809, 17.435], [3.202, 1.604, 17.438], [6.411, 4.808, 17.435], [6.411, 1.604, 17.438], [0.001, 4.81, 19.682], [0.001, 1.605, 19.693], [3.206, 4.81, 19.682], [3.206, 1.605, 19.693], [1.601, 3.206, 19.744], [1.601, 6.415, 19.744], [4.806, 3.206, 19.747], [4.806, 6.415, 19.747]]}, "structure_relaxed_in_r2scan": {"lattice_angstrom": [[6.409, 0.0, 0.0], [0.0, 6.409, 0.0], [-1.602, -1.606, 39.37]], "species": ["N", "N", "N", "N", "Hf", "Hf", "Hf", "Hf", "N", "N", "Hf", "Hf", "Hf", "Hf", "N", "N", "P", "P", "P", "P", "B", "B", "B", "B", "P", "P", "P", "P", "B", "B", "B", "B", "P", "P", "P", "P", "B", "B", "B", "B", "P", "P", "P", "P", "B", "B", "B", "B", "P", "P", "P", "P", "B", "B", "B", "B", "P", "P", "P", "P", "B", "B", "B", "B", "P", "P", "P", "P", "B", "B", "B", "B", "P", "P", "P", "P", "B", "B", "B", "B", "P", "P", "P", "P", "B", "B", "B", "B", "P", "P", "P", "P", "B", "B", "B", "B", "P", "P", "P", "P", "N", "N", "Hf", "Hf", "Hf", "Hf", "N", "N", "Hf", "Hf", "Hf", "Hf", "N", "N", "N", "N", "N", "N", "N", "N", "Hf", "Hf", "Hf", "Hf", "N", "N", "N", "N", "Hf", "Hf", "Hf", "Hf"], "cartesian_positions_angstrom": [[6.408, 1.602, -17.384], [3.204, 1.603, -17.386], [6.408, 4.814, -17.384], [3.204, 4.813, -17.386], [4.804, 6.412, -17.473], [1.604, 6.412, -17.473], [4.803, 3.208, -17.47], [1.604, 3.208, -17.47], [4.807, 6.412, -15.247], [1.6, 6.412, -15.247], [6.408, 1.613, -15.169], [3.204, 1.612, -15.172], [3.204, 4.803, -15.172], [6.409, 4.802, -15.169], [4.809, 3.208, -15.182], [1.599, 3.208, -15.182], [6.411, 1.157, -12.471], [3.206, 1.158, -12.472], [6.412, 5.252, -12.47], [3.207, 5.252, -12.471], [1.604, 1.505, -11.364], [4.81, 4.906, -11.364], [4.808, 1.505, -11.365], [1.605, 4.906, -11.364], [4.808, 3.205, -10.331], [1.604, 3.206, -10.33], [4.808, 6.41, -10.118], [1.604, 6.41, -10.118], [6.41, 3.205, -9.158], [3.206, 3.206, -9.158], [6.41, 6.41, -9.016], [3.206, 6.41, -9.015], [6.411, 4.78, -7.95], [6.411, 1.631, -7.949], [3.207, 4.78, -7.95], [3.206, 1.631, -7.95], [1.604, 4.784, -6.812], [1.604, 1.626, -6.812], [4.809, 4.784, -6.812], [4.808, 1.626, -6.812], [1.604, 0.001, -5.691], [1.602, 3.205, -5.66], [4.809, 0.001, -5.691], [4.807, 3.205, -5.66], [3.204, 3.204, -4.53], [3.206, 0.0, -4.547], [6.409, 3.205, -4.529], [6.411, -0.0, -4.546], [3.205, 4.807, -3.399], [3.205, 1.602, -3.399], [6.409, 4.807, -3.399], [6.409, 1.602, -3.399], [4.807, 1.602, -2.266], [4.807, 4.807, -2.266], [1.602, 1.602, -2.266], [1.602, 4.807, -2.266], [4.807, 3.205, -1.133], [4.807, 0.0, -1.133], [1.602, 3.205, -1.133], [1.602, 0.0, -1.133], [0.0, 0.0, 0.0], [0.0, 3.205, 0.0], [3.205, 0.0, 0.0], [3.205, 3.205, 0.0], [0.0, 1.602, 1.133], [0.0, 4.807, 1.133], [3.205, 1.602, 1.133], [3.205, 4.807, 1.133], [1.602, 4.807, 2.266], [1.602, 1.602, 2.266], [4.807, 4.807, 2.266], [4.807, 1.602, 2.266], [1.602, 0.0, 3.399], [1.602, 3.205, 3.399], [4.807, 0.0, 3.399], [4.807, 3.205, 3.399], [3.189, 3.205, 4.538], [3.189, 0.0, 4.538], [0.016, 3.205, 4.538], [0.016, 0.0, 4.538], [3.182, 4.807, 5.678], [3.182, 1.602, 5.678], [0.022, 4.807, 5.678], [0.022, 1.602, 5.677], [4.807, 1.602, 6.748], [4.807, 4.807, 6.748], [1.602, 4.807, 6.883], [1.602, 1.603, 6.883], [4.806, 6.41, 7.849], [4.806, 3.205, 7.849], [1.601, 3.205, 8.058], [1.602, 6.41, 8.057], [3.301, 6.41, 9.094], [6.311, 6.409, 9.094], [3.301, 3.204, 9.094], [6.311, 3.204, 9.095], [5.963, 4.806, 10.201], [3.647, 1.602, 10.202], [3.647, 4.807, 10.201], [5.963, 1.601, 10.203], [1.602, -0.003, 12.915], [1.602, 3.207, 12.915], [0.007, 4.806, 12.902], [0.006, 1.602, 12.905], [3.198, 1.602, 12.905], [3.197, 4.806, 12.902], [4.807, -0.002, 12.979], [4.807, 3.206, 12.979], [1.602, 6.412, 15.203], [1.602, 3.202, 15.203], [4.807, 6.412, 15.206], [4.807, 3.202, 15.206], [3.207, 1.602, 15.12], [3.208, 4.807, 15.117], [6.406, 4.807, 15.117], [6.406, 1.602, 15.12], [1.602, 6.41, 17.456], [1.602, 3.202, 17.456], [4.807, 6.408, 17.459], [4.807, 3.204, 17.458], [3.204, 4.806, 17.422], [3.206, 1.602, 17.421], [6.41, 4.806, 17.422], [6.408, 1.602, 17.422], [-0.0, 4.807, 19.644], [0.002, 1.602, 19.647], [3.205, 4.807, 19.644], [3.203, 1.602, 19.647], [1.602, 3.205, 19.682], [1.602, 6.408, 19.682], [4.807, 3.203, 19.681], [4.807, 6.41, 19.682]]}}], "notes_on_the_results": {"notes": ["in cell 1 the two interfaces together are rich in the semiconductor's anions, as the search could choose among a face's endings and add atoms; a real contact with fewer to draw on could have another barrier", "the search could add or remove atoms at the chemical potentials given, as if from a reservoir, and the interface energy includes what that gained; had the two crystals been their only source, with pure elements left over, the same cells would give 1.01 J/m², or less if those elements reacted in turn"]}, "run_times": ["structure search with the learned potential PET-MAD, 2 runs (132 to 153 atoms): 1,058 to 1,226 s each on 16 vCPUs (AMD EPYC, Intel Xeon).", "r²SCAN relaxation in our DFT code (132 atoms): 82 s on 16 vCPUs (AMD EPYC).", "r²SCAN single point in our DFT code (132 atoms): 229 s on 16 vCPUs (AMD EPYC)."]}